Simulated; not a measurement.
{"film": "amorphous Si₄O₅N₂", "guest": "Ta", "charge": "+1", "method": "Plane-wave PAW DFT in our DFT code, at Γ, in fixed periodic cells with one added atom of the guest. Many starts were proposed by a learned potential, and r²SCAN found every structure here, with a cutoff of 330 eV, coarse grids and a held total spin. Energies are single points at those structures, with a free spin and the program's search for lower electronic states, in r²SCAN, r²SCAN+rVV10 and PBEsol at 570 eV, and in HSE06 and DD-PBE0 at 510 eV. (The cutoffs are smooth, and the program's warnings quote their upper ends, 10% higher.) Another method may prefer another site, spin or path than r²SCAN's. DD-PBE0 is PBE0 with 1/ε∞ of exact exchange, here 0.39. A full shell with a wide gap was tested for a magnetic state only in r²SCAN. There is no spin–orbit coupling, and no thermal or zero-point term. A cell's highest filled and lowest empty Kohn–Sham levels are given where they lie at the guest, shifted for its images, which can put them outside the gap.", "cells": "The film is modelled by 6 periodic cells, with no surface, which were chosen from 32 for a low energy, a wide gap and few dangling bonds. First learned NEP potentials quenched them from the melt at a median rate of about 4 K/ps and a chosen density, with springs against gas molecules, and the learned PET-MAD-S 1.6 annealed those. r²SCAN, in an earlier build of our DFT code, then aged each by keeping whichever of over 100 local disturbances lowered it, and r²SCAN+rVV10 relaxed it to zero stress. This record uses 2 of them.", "check_against_measurements": "This film and charge haven't been checked. In the method's main check, which it missed, singly charged ions' barriers in SiO₂ and As₂Se₃ were about a quarter too low. Six looser comparisons were from 56% too low to 31% too high, and four disputed or doubtful measurements were missed by factors of 2 to 9.", "known_errors": "Cells' barriers scatter by a median 21% of their mean. A missed chain leaves a barrier too high, and a missed site too low. Searched twice as hard from another seed, 11 barriers under 2.8 eV moved by a mean of 7% (37% at worst). Higher ones are usually too high: 11 moved by a mean of 12% (39% at worst), mostly downwards. The RPA, at r²SCAN's structures, differed from 113 full shells' barriers by a mean of 4%, and VASP's r²SCAN from 14 barriers by 1%. In cells four times as large, 9 barriers at charge +1 moved by a mean of 1.4%, and 3 other saddles weren't found again. Real films have rarer and deeper traps, and other defects, than a few small cells do.", "film_alone": {"atoms_in_a_cell": {"N": 20, "O": 50, "Si": 40}, "density_g_per_cm3": 2.5, "r²SCAN_permittivity_at_Γ_as_a_median_of_three_cells": {"static": 4.71, "optical": 2.55}, "gap_at_Γ_eV": {"r²SCAN": 4.7, "r²SCAN+rVV10": 4.6, "PBEsol": 4.09, "HSE06": 5.65, "DD-PBE0": 7.7}}, "definitions": "A cell's barrier is the highest top on the lowest chain of hops found that takes the guest from its lowest site to a site at least 10 Å away, and counts from the lowest site. The search, in r²SCAN, pulled the guest from the low sites in many directions, ran elastic bands between some of them, converged the saddles that mattered, and relaxed to both sides of each. The other methods were run only at the first site and r²SCAN's one or two highest tops, so they can miss their own highest. It's that atom's own barrier, with no field and no other defect. The charge is the whole cell's, and the barrier has no correction for its images. The film's strain energy is that of its atoms as they stand, with the guest taken away, over the untouched film. Its lasting change compares the last site with the first, each emptied and relaxed. Two of the film's atoms count as bonded up to 0.33 Å over their covalent radii's sum, unless both are Si, Ge, B or P and they share two or more N, O or C neighbours. A bond is listed as broken or made only if their distance also changes by over 0.5 Å, and a metal's contacts with metals, Si or Ge aren't listed.", "this_charge's_mean_energy_over_the_stablest_at_mid-gap_eV": {"r²SCAN": 0.18, "HSE06": 0.0}, "methods_spread_percent_of_r²SCAN's": 6, "methods_agree_on_the_cells'_order": true, "rates": {"about": "log₁₀ of the rate a second of such a move, from each method's mean barrier, with an assumed prefactor of 10¹³ a second, no field, and the film and the charge unchanged. An error of 0.2 eV is 1.5 powers of ten at 400 °C.", "100 °C": {"r²SCAN": -42.6, "r²SCAN+rVV10": -42.2, "PBEsol": -42.0, "HSE06": -43.7, "DD-PBE0": -45.2, "r²SCAN's_slowest_and_fastest_cells": [-50.5, -34.7]}, "400 °C": {"r²SCAN": -17.8, "r²SCAN+rVV10": -17.6, "PBEsol": -17.5, "HSE06": -18.4, "DD-PBE0": -19.3, "r²SCAN's_slowest_and_fastest_cells": [-22.2, -13.4]}}, "by_cell": {"cell 1": {"search": "13 paths that a learned potential proposed, 700 pulls (260 of them drawing together atoms of the film that had lost a bond) and 20 bands met 336 sites and 92 converged saddles, in 28,589 force calls, of which the last 7,447 gained little or nothing.", "r²SCAN": {"lowest_site": {"film's_bonds_changed": {"broken": {"Si–N": 2, "Si–O": 2}, "made": {"Si–N": 1}}, "neighbours_Å": "O 1.86, O 2.02, N 2.08, O 2.11, Si 2.42, N 2.44", "guest's_Bader_charge_e": 2.35, "cell's_moment_μB": 0, "highest_filled_level": {"over_the_film's_valence_edge_eV": 0.72, "share_on_the_guest": 0.18}, "lowest_empty_level": {"over_the_film's_valence_edge_eV": 2.78, "share_on_the_guest": 0.47}, "film's_strain_energy_eV": 11.67, "atoms_within_3.6_Å_of_the_guest_xyz": "O 0.29 -1.43 -1.15; O 0.60 1.30 -1.42; N 0.23 -0.72 1.94; O 1.39 1.20 1.04; Si -2.26 0.77 0.41; N -2.08 -1.03 0.72; Si -0.91 1.80 -1.62; Si 1.59 0.13 2.38; Si -1.37 -1.05 2.40; Si -0.28 -2.59 -2.13; O 3.39 -0.06 -0.62; Si 2.19 2.62 0.68"}, "highest_top": {"distance_from_the_lowest_site_Å": 1.7, "film's_bonds_changed_since_then": "none", "neighbours_Å": "O 1.82, O 1.90, O 2.13, O 2.27", "guest's_Bader_charge_e": 2.2, "cell's_moment_μB": 0.0, "guest's_Hirshfeld_moment_μB": 0.07, "highest_filled_level": {"over_the_film's_valence_edge_eV": 1.48, "share_on_the_guest": 0.3}, "lowest_empty_level": {"over_the_film's_valence_edge_eV": 2.37, "share_on_the_guest": 0.6}, "film's_strain_energy_eV": 11.59, "atoms_within_3.6_Å_of_the_guest_xyz": "O -0.80 -1.56 -0.48; O -0.34 1.02 -1.57; O 0.21 0.91 1.91; O 2.17 -0.33 0.59; Si -1.74 1.50 -0.70; Si 1.07 2.33 1.89; O 2.28 2.22 0.84; Si 2.32 -1.46 1.85; Si 3.16 0.99 0.27; N -1.37 -0.77 2.97; Si 0.08 -0.15 3.37; O 1.44 -2.72 1.38; Si -1.52 -2.92 -1.00; Si -3.24 -0.07 1.22; O 3.12 1.13 -1.32"}, "hops": [{"top_eV": 3.53, "top_is": "the highest point of a pull or a band, as no saddle converged", "neighbours_at_the_top_Å": "O 1.82, O 1.90, O 2.13, O 2.27", "next_site_eV": 2.42, "neighbours_there_Å": "O 1.83, O 1.86, O 2.11, O 2.35", "guest_moves_Å": 2.4, "film's_largest_move_Å": 1.2, "lesser_sites_passed": 1}, {"top_eV": 3.04, "neighbours_at_the_top_Å": "O 1.76, O 1.98, O 2.09, O 2.51", "next_site_eV": 2.52, "neighbours_there_Å": "O 1.70, O 2.02, O 2.08, O 2.58", "guest_moves_Å": 0.1, "film's_largest_move_Å": 1.2, "lesser_sites_passed": 1}, {"top_eV": 3.49, "neighbours_at_the_top_Å": "O 1.71, O 2.26, O 2.31, O 2.44, O 2.75, O 2.90, N 2.98", "next_site_eV": 2.99, "neighbours_there_Å": "O 1.71, O 2.10, O 2.30, O 2.30, O 2.67, N 2.93", "guest_moves_Å": 2.3, "film's_largest_move_Å": 2.7, "lesser_sites_passed": 1}, {"top_eV": 2.97, "neighbours_at_the_top_Å": "O 1.70, O 2.14, O 2.21, O 2.74", "next_site_eV": 1.76, "neighbours_there_Å": "O 1.70, O 1.85, O 2.16, N 2.59, Si 2.65", "guest_moves_Å": 2.6, "film's_largest_move_Å": 1.5, "lesser_sites_passed": 1}, {"top_eV": 3.01, "neighbours_at_the_top_Å": "O 1.71, O 1.97, O 2.24, N 2.37", "next_site_eV": 1.2, "neighbours_there_Å": "O 1.71, O 1.84, N 2.21, O 2.54, Si 2.60", "guest_moves_Å": 0.8, "film's_largest_move_Å": 2.1}, {"top_eV": 3.47, "neighbours_at_the_top_Å": "O 1.68, N 2.07, O 2.93", "next_site_eV": 2.44, "neighbours_there_Å": "O 1.71, O 2.24, O 2.31, N 2.47", "guest_moves_Å": 4.1, "film's_largest_move_Å": 1.7, "lesser_sites_passed": 5}], "film's_bonds_changed_at_the_end": {"broken": {"Si–N": 1, "Si–O": 1}, "made": {"Si–N": 2, "Si–O": 1}}, "lasting_change_in_the_film_eV": -0.04}}, "cell 2": {"search": "9 paths that a learned potential proposed, 334 pulls (89 of them drawing together atoms of the film that had lost a bond) and 4 bands met 159 sites and 39 converged saddles, in 13,393 force calls, of which the last 7,304 gained little or nothing.", "r²SCAN": {"first_site": {"film's_bonds_changed": {"broken": {"Si–N": 1, "Si–O": 1}}, "neighbours_Å": "O 1.86, N 2.00, O 2.31, Si 2.62, O 2.64, N 2.96", "guest's_Bader_charge_e": 2.01, "cell's_moment_μB": 2.0, "guest's_Hirshfeld_moment_μB": 0.77, "highest_filled_level": {"over_the_film's_valence_edge_eV": 0.85, "share_on_the_guest": 0.65}, "lowest_empty_level": {"over_the_film's_valence_edge_eV": 2.05, "share_on_the_guest": 0.61}, "film's_strain_energy_eV": 7.3, "atoms_within_3.6_Å_of_the_guest_xyz": "O -0.43 -1.06 1.47; N -1.74 0.82 -0.54; O 1.71 -1.46 -0.56; Si 0.75 2.28 1.04; O 2.12 -0.34 1.53; N 0.03 -1.38 -2.62; Si -3.07 -0.33 -0.42; Si 1.67 -1.84 -2.19; Si -1.91 2.19 -1.60; Si 2.96 -1.39 0.60; O -0.45 2.41 -2.29; Si -0.25 -2.40 2.38; O 1.30 1.89 2.52; O -0.98 -3.14 -0.93; O -3.16 -0.86 1.12; Si -1.46 -2.30 -2.21; O 1.91 2.95 0.12"}, "highest_top": {"distance_from_the_lowest_site_Å": 3.6, "film's_bonds_changed_since_then": {"broken": {"Si–N": 1}, "made": {"Si–O": 1}}, "neighbours_Å": "N 1.99, O 2.12, O 2.25, O 2.28, N 2.47, N 2.72, N 2.86", "guest's_Bader_charge_e": 1.94, "cell's_moment_μB": 2.0, "guest's_Hirshfeld_moment_μB": 1.37, "highest_filled_level": {"over_the_film's_valence_edge_eV": 1.19, "share_on_the_guest": 0.51}, "lowest_empty_level": {"over_the_film's_valence_edge_eV": 2.27, "share_on_the_guest": 0.61}, "film's_strain_energy_eV": 7.73, "atoms_within_3.6_Å_of_the_guest_xyz": "N 1.32 -0.80 -1.25; O 0.47 1.90 0.81; O 0.02 -2.19 0.48; O -0.31 -0.45 2.21; N 0.24 1.74 -1.73; Si -1.04 -1.87 1.67; N -1.52 -1.57 -1.61; Si 1.31 0.41 -2.43; Si 1.08 -2.44 -0.83; N -2.42 -1.15 1.01; Si 0.00 2.89 -0.47; Si -2.87 -1.27 -0.71; Si 1.81 2.17 1.81; O -3.35 0.29 -0.89; O 1.75 0.97 2.88; Si 0.83 -0.24 3.42; O -1.52 3.24 -0.08"}, "hops": [{"top_eV": 0.98, "neighbours_at_the_top_Å": "O 1.86, N 1.92, O 2.23, Si 2.52", "next_site_eV": 0.27, "neighbours_there_Å": "O 1.90, N 1.99, O 2.30, O 2.47, Si 2.48, O 2.50, O 2.88, O 2.92", "guest_moves_Å": 1.9, "film's_largest_move_Å": 0.8}, {"top_eV": 3.45, "neighbours_at_the_top_Å": "N 1.87, O 2.14, O 2.29, O 2.31, O 2.43, Si 2.60, O 2.87, O 2.91", "next_site_eV": 3.21, "neighbours_there_Å": "N 1.88, O 2.05, O 2.15, O 2.26, O 2.56, Si 2.67", "guest_moves_Å": 1.3, "film's_largest_move_Å": 1.4}, {"top_eV": 4.7, "neighbours_at_the_top_Å": "N 1.99, O 2.12, O 2.25, O 2.28, N 2.47, N 2.72, N 2.86", "next_site_eV": 3.18, "neighbours_there_Å": "N 2.05, N 2.24, O 2.27, O 2.28, N 2.42, N 2.45", "guest_moves_Å": 2.1, "film's_largest_move_Å": 0.9}, {"top_eV": 3.97, "top_is": "the highest point of a pull or a band, as no saddle converged", "neighbours_at_the_top_Å": "O 2.16, O 2.21, N 2.25, O 2.35, O 2.53", "next_site_eV": 3.71, "neighbours_there_Å": "O 2.08, N 2.28, O 2.29, O 2.34, O 2.37", "guest_moves_Å": 1.9, "film's_largest_move_Å": 1.0, "lesser_sites_passed": 1}, {"top_eV": 4.33, "neighbours_at_the_top_Å": "O 2.10, O 2.16, O 2.33, O 2.33, N 2.73", "next_site_eV": 3.99, "neighbours_there_Å": "O 2.15, O 2.22, O 2.23, O 2.31", "guest_moves_Å": 2.5, "film's_largest_move_Å": 0.6, "lesser_sites_passed": 1}, {"top_eV": 4.35, "neighbours_at_the_top_Å": "O 2.19, O 2.39, O 2.42, O 2.44, O 2.57, O 2.79", "next_site_eV": 4.18, "neighbours_there_Å": "O 2.19, O 2.25, O 2.38, O 2.41, N 2.46", "guest_moves_Å": 1.9, "film's_largest_move_Å": 0.6, "lesser_sites_passed": 1}], "film's_bonds_changed_at_the_end": {"broken": {"Si–N": 1}, "made": {"Si–N": 1, "Si–O": 1}}, "lasting_change_in_the_film_eV": 1.27}}}, "doubts": ["Some of these results are doubtful; see the notes after them."], "notes_on_the_results": {"doubts": ["The highest top in cell 1 is the highest point of a pull or a band, as no saddle converged, so it's rough.", "At the lowest site in cell 2, in r²SCAN, r²SCAN+rVV10, PBEsol, HSE06 and DD-PBE0, much of the spin lies in the film, away from the guest.", "At the lowest site in cell 2, the state in HSE06 and DD-PBE0 has a moment of about 0 μB, but the structure was found with 2.", "At the highest top in cell 2, in r²SCAN, r²SCAN+rVV10, PBEsol, HSE06 and DD-PBE0, much of the spin lies in the film, away from the guest.", "In cell 2 the guest leaves the film damaged, so a lower way probably exists, which may be a collective one."]}, "run_times": ["further relaxations at one charge, in r²SCAN at the searches' cutoff, in our DFT code, 2 runs (111 atoms): 125 to 127 s each on one H100.", "a stretch of the search for hops, in r²SCAN at the searches' cutoff, in our DFT code, 4 runs (111 atoms): 502 to 2,649 s each on one H100.", "searches for saddles and their ends with a learned potential, and not DFT, 4 runs (111 atoms): 248 to 568 s each on one shared H100.", "saddles from proposed paths, in r²SCAN at the searches' cutoff, in our DFT code, 2 runs (111 atoms): 403 to 660 s each on one H100.", "single points in r²SCAN, with the search for lower states, in our DFT code, 8 runs (110 to 111 atoms): 39 to 1,614 s each on 8 vCPUs (AMD EPYC 9755).", "single points in r²SCAN, then r²SCAN+rVV10, then PBEsol, with the search for lower states, in our DFT code, 5 runs (111 atoms): 215 to 658 s each on 8 vCPUs (AMD EPYC 9755).", "single points in HSE06, then DD-PBE0, with the search for lower states, in our DFT code, 3 runs (111 atoms): 40 to 51 s each on one H100.", "relaxations of the film with the guest taken out, in r²SCAN at the searches' cutoff, in our DFT code, 2 runs (110 atoms): 246 to 412 s each on 4 vCPUs (AMD EPYC 9755).", "single points in HSE06, then DD-PBE0, with the search for lower states, in our DFT code, 2 runs (111 atoms): 905 to 1,240 s each on 16 vCPUs (AMD EPYC 9755, Intel Xeon 6975P-C)."]}